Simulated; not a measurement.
{"formula": "SrSO4", "space_group": "Pnma", "property": "relaxed structure and ground state", "method": {"name": "LAK", "program": "VASP 6.6.1", "in_general": "The crystal is relaxed with density functional theory in VASP, a plane-wave PAW code, using LAK, a meta-GGA functional, with spin. DFT starts from a learned potential's guess (PET-MAD or PET-OMat) where that lies near the starting structure, and from the starting structure too where the guess goes far. A few collinear magnetic orders are tried wherever a moment survives, and the relaxation keeps the starting symmetry unless such an order lowers it. All this is at 0 K, for perfectly ordered crystals, without zero-point energy, spin–orbit coupling, a Hubbard U or long-range dispersion forces. VASP gives the energies, forces and stresses, and our own optimiser moves the atoms and the cell, with the stress corrected for the finite cutoff."}, "structure": {"cell": {"a": 8.386, "b": 5.354, "c": 6.89}, "sites": [["Sr", "4c", 0.1833, 0.25, 0.1572], ["S", "4c", 0.0631, 0.25, 0.6851], ["O", "4c", 0.1946, 0.25, 0.5425], ["O", "4c", 0.4063, 0.25, 0.9078], ["O", "8d", 0.0787, 0.025, 0.8112]], "relaxed_in": "LAK", "starting_structure": "a measured one from the Crystallography Open Database", "before_relaxation": {"space_group": "Pnma", "cell": {"a": 8.355, "b": 5.346, "c": 6.867}, "sites": [["Sr", "4c", 0.1839, 0.25, 0.1582], ["S", "4c", 0.062, 0.25, 0.685], ["O", "4c", 0.1929, 0.25, 0.5418], ["O", "4c", 0.4048, 0.25, 0.9077], ["O", "8d", 0.0778, 0.0256, 0.8107]]}}, "values": {"volume_Å3_per_atom": 12.89, "density_g_per_cm3": 3.94, "formation_energy_eV_per_atom": -2.446, "band_gap_eV": 6.93, "least_direct_gap_eV": 7.0, "magnetic_order": "none"}, "measured": ["Measured at an unlisted temperature: a = 8.355 Å, b = 5.346 Å and c = 6.867 Å (Jacobsen et al., The Canadian Mineralogist 36, 1053, 1998; COD 9004483). The relaxed volume is 0.9% larger. In the measured cell, the relaxed fractional coordinates put every atom within 0.02 Å of its measured place."], "notes_on_the_results": {"notes": ["Relaxed SrSO₄: space group Pnma, 24 atoms in the primitive cell, 12.89 Å³ per atom, 3.94 g/cm³", "Neighbours: Sr has 10 O at 2.54 to 2.97 Å [2 more O at 3.27 Å]. S has 4 O (1 at 1.46, 1 at 1.48 and 2 at 1.49 Å). O1 has 1 S at 1.48 Å and 3 Sr (1 at 2.66 and 2 at 2.97 Å). O2 has 1 S at 1.46 Å and 1 Sr at 2.54 Å. O3 has 1 S at 1.49 Å and 3 Sr (1 at 2.65, 1 at 2.70 and 1 at 2.81 Å).", "Formation energy: −2.446 eV per atom, from fcc Sr (space group Fm-3m), orthorhombic S₈ (space group Fddd) and O₂ molecules.", "Magnetism: no moments survive from a start with parallel spins.", "Band gap (LAK): 6.93 eV, indirect, from a point near k = (0, 0, 0.33) to Γ. The least direct gap is 7.00 eV, at Γ. Here k is in the reciprocal axes of the conventional cell."]}, "run_times": {"this_calculation": ["VASP, LAK single point, 2 runs (24 atoms): 5.0 min (24 k-points, spin-polarised, light settings) and 5.0 min (72 k-points) on 4 vCPUs (AMD EPYC).", "The learned potential PET-OMat, finite-difference Hessian to precondition DFT's relaxation (24 atoms): 11 s on 4 vCPUs (AMD EPYC).", "VASP, LAK relaxation (24 atoms, 24 k-points, 4 steps): 6.1 min on 16 vCPUs (AMD EPYC).", "VASP, LAK single point with band energies (24 atoms, 36 k-points, bands at 104 k-points): 12 min on 16 vCPUs (AMD EPYC).", "Together these used 5.6 vCPU-hours."]}}